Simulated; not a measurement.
{"formula": "ZrCoGe3", "space_group": "Cmmm", "property": "optical response and colour of a metal", "method": {"name": "r²SCAN", "program": "dft", "known_error": "In our tests on 21 metals, its reflectance near 633 nm missed the measured one by 4 percentage points in the median, but by 19 to 28 in copper, TiN and AuAl₂, and in an earlier test by 38 in VN."}, "notes": ["The spectrum is that of independent particles, without local fields or spin–orbit coupling. The free electrons' damping isn't calculated, but taken as 0.1 eV. The transitions between bands are smeared by 0.1 eV, and their lifetimes, which would smooth peaks and dips, are left out.", "A reflectance is a flat surface's at normal incidence, and the colour is that of its mirror reflection in daylight. They and ε are means over polarisations. The film is free-standing and has that mean ε, and the sunlight is AM1.5G. The sphere is far smaller than the wavelength, and a value for a range is a mean over photon energy.", "The lowest plasmon is taken as the first energy at which ε₁ rises through zero with an ε₂ under 2, or under 5 if that zero is sharp. The strongest peak of energy loss can lie far higher. Over 8 eV ε₁ often grazes zero, so the plasmon can be many eV wide, and another zero could have counted. Its energy hasn't been tested against measurement.", "The remaining notes are on the crystal's structure and ground state.", "r²SCAN puts the magnetic metals Cr, Fe and Co too low in energy beside many of their compounds, so one that has been made can seem unstable, most of all where that element is among its competing phases."], "caution": "The crystal's structure or ground state is in some doubt; see the notes after the results.", "values": {"unscreened_plasma_energy_of_free_electrons_eV": 3.55, "least_unscreened_plasma_energy_over_polarisations_eV": 2.17, "polarisation_of_plasmon_and_onset": "along c", "lowest_plasmon_eV": 18.22, "interband_onset_eV": null, "reflectance_percent": {"450 nm": 50, "550 nm": 50, "633 nm": 53, "650 nm": 53}, "permittivity_at_633_nm": {"ε1": 8.8, "ε2": 25}, "interband_ε2": {"0.5 eV": 34, "0.75 eV": 30, "1 eV": 19, "1.25 eV": 19, "1.5 eV": 21, "2 eV": 24, "3 eV": 18, "5 eV": 15}, "colour_CIELAB": {"L*": 77, "a*": 0, "b*": 1, "C*": 1}, "sunlight_absorbed_by_an_opaque_piece_percent": 47, "daylight_through_a_10_nm_film_percent": 20, "width_of_hyperbolic_range_eV": 0.0, "absorption_of_a_small_sphere_in_water_um2_per_um3": {"400 to 700 nm": 11, "700 to 1350 nm": 4.6}, "mean_interband_ε2_from_800_to_2500_nm": 24}, "structure": {"cell": {"a": 4.008, "b": 21.052, "c": 3.904}, "sites": [["Zr", "4i", 0, 0.1708, 0], ["Co", "4j", 0, 0.387, 0.5], ["Ge", "4i", 0, 0.4412, 0], ["Ge", "4j", 0, 0.0595, 0.5], ["Ge", "4j", 0, 0.283, 0.5]], "relaxed_in": "r²SCAN", "starting_structure": "a calculated one from the Alexandria database"}, "ground_state": {"method": "r²SCAN", "program": "dft", "energy_above_hull_meV_per_atom": 60, "magnetic_order": "none"}, "notes_on_the_results": {"notes": ["The free electrons' plasma energy is 3.55 eV (3.9 along a, 2.2 along b and 4.2 along c). The plasmon is given for light polarised along c, where the crystal conducts best. That polarisation's ε₁ first rises through zero at 1.14 eV, but with an ε₂ of 17 that is too damped to count as a plasmon. The lowest zero that is sharp, or has little loss, is the plasmon at 18.22 eV.", "Up to 8 eV, the mean ε₂ of the transitions between bands has a local peak of 24 at 1.9 eV. For light polarised along c, the ε₂ of the transitions between bands is already over 1 at 0.3 eV, the lowest energy that is looked at, so no onset is given. A clear window, in which it stays under 1 just above the plasmon, is looked for only where the plasmon lies under 5 eV.", "At 633 nm, depending on the polarisation, it reflects 52% along a, 55% along b and 52% along c, a contrast of 3 points.", "The absorption of a small sphere of it in water has no strong, clear peak between 0.5 and 5 eV, but rises to 36 μm² per μm³ by 5 eV. The sphere's plasmon needs ε₁ near −3.5 and a small ε₂.", "From 0.44 eV to 1.14 eV, ε₁ is negative for one polarisation and positive for another, and that is the widest of several such stretches. But to count as hyperbolic it has to be larger in size than ε₂ in both, and no such range is 0.05 eV wide. Within that stretch it comes nearest at 0.62 eV, where ε is −8.7 + 48i along a, 11 + 19i along b and −23 + 42i along c.", "The remaining notes are on the crystal's structure and ground state.", "Another structure of this formula, one from Alexandria in space group Pbcm, lies 36 meV per atom below the crystal."]}, "run_times": {"this_property": ["r²SCAN single point with independent-particle optics (10 atoms, 336 k-points, 84-point k-mesh for the optics, 142 bands, k·p interpolation between the k-points): 2.5 min on 4 vCPUs (Intel Xeon)."]}}